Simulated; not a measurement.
{"material": "amorphous Ta₆₉Al₃₁ oxide", "family": "amorphous high-κ oxides", "design": {"base": "Ta", "second": "Al", "second_percent": 31, "third": null, "third_percent": 0, "fourth": null, "fourth_percent": 0, "nitrogen": 0}, "nominal_atomic_percent": {"Al": 9.72, "O": 68.65, "Ta": 21.63}, "method": "One cell of this glass, which learned potentials quenched from the melt and DFT then relaxed. One cell's values scatter about the glass's. Springs kept the hot anions from pairing. So fast a quench leaves more disorder than a real glass has, and the composition may really crystallise or unmix. VASP then calculated the cells in r²SCAN+rVV10 at one k-point, without spin. A cell counts as relaxed if no force is over 0.15 eV/Å. A learned potential proposes how the ions follow a strain or a field, and directions in which it slides are pinned. That can leave one cell's modulus a fifth too high. The moduli are Voigt's averages, an upper bound. Neighbours are counted within 1.32 times the cation's usual distance to its three nearest anions, and their means are over the cations. The mean bond length averages each kind of bond's median. The formation energy is from the elements' crystals and molecules, whose runs had their own cutoff and k-meshes, with no correction. The electrons' responses are plain r²SCAN's. The spectrum is of independent electrons on a finer mesh, with the empty bands raised by HSE06's shift. Tauc's line is fitted where α is 30,000 to 200,000 per cm, and no gap is given where it ends well below the cells' lowest transitions. The index is at 633 nm, from ε∞ in a finite field, with that spectrum's dispersion.", "check_against_measurements": {"summary": "Against measurements on dense films and bulk glasses of oxides and oxynitrides, this method's mean error, and its root-mean-square error in a change, were: density 1% low and 5% (45 cases); Young's modulus 18% low and 21% (29 cases); index 1% high and 3% (34 cases); dielectric constant κ 3% low and 37% (76 cases); Tauc gap 13% low and 23% (31 cases, and 1 with no value). Over amorphous materials of all sorts, they were 1% high and 2% for 50 bond lengths, and 1% high and 13% for 53 coordination numbers. No formation energy or thermal conductivity was compared.", "properties": {"density": {"bar": "met", "least_change_taken_as_resolved": "12%"}, "Young's modulus": {"bar": "missed, with an error in a change of 21% (23% among films), against a bar of 11% and 64% for predicting no change", "least_change_taken_as_resolved": "26%"}, "refractive index": {"bar": "missed, with an error in a change of 4.1% among films, against a bar of 3.5% and 19% for predicting no change", "least_change_taken_as_resolved": "7%"}, "dielectric constant κ": {"bar": "missed, with an error in a change of 37% (45% among films), against a bar of 15% and 90% for predicting no change", "least_change_taken_as_resolved": "57%"}, "Tauc gap": {"bar": "missed, with an error in a change of 23%, against a bar of 9% and 39% for predicting no change", "least_change_taken_as_resolved": "26%"}, "mean bond length": {"bar": "missed, with an error in a change of 2.7% among films, against a bar of 2% and 22% for predicting no change", "least_change_taken_as_resolved": "4%"}, "mean coordination number": {"bar": "missed, with an error in a change of 13% (15% among films), against a bar of 10% and 69% for predicting no change", "least_change_taken_as_resolved": "17%"}}}, "atoms_in_the_cell": {"Al": 10, "O": 70, "Ta": 22}, "density_g_per_cm3": 6.924, "youngs_modulus_gpa": 132.2, "mean_coordination": 5.531, "mean_bond_length_angstrom": 1.932, "formation_energy_ev_per_atom": -3.081, "static_dielectric_constant": 16.504, "refractive_index": 2.044, "tauc_gap_ev": 4.737, "bulk_modulus_gpa": 87.215, "shear_modulus_gpa": 52.992, "electronic_dielectric_constant": 4.022, "hse06_gap_between_levels_at_gamma_ev": 4.717, "failures": [], "structure_from_the_learned_potential": {"cubic_cell_side_angstrom": 10.922, "positions_angstrom": {"Al": [[2.634, 5.104, 7.334], [6.029, 1.344, 5.349], [5.425, 3.576, 7.52], [4.203, 2.126, 2.542], [4.457, 7.896, 8.171], [5.386, 10.316, 0.987], [1.649, 5.923, 10.298], [4.537, 5.214, 9.754], [0.267, 6.578, 7.365], [5.35, 7.593, 0.416]], "O": [[0.73, 0.383, 2.742], [0.87, 8.569, 2.145], [3.728, 1.137, 6.928], [6.504, 9.11, 0.304], [2.918, 9.877, 2.737], [7.128, 2.971, 1.231], [4.816, 6.968, 9.691], [0.0, 5.386, 10.645], [9.675, 7.129, 0.821], [7.685, 3.796, 5.042], [10.738, 7.684, 8.777], [5.414, 2.959, 5.852], [4.618, 3.731, 3.262], [9.531, 2.018, 2.453], [3.455, 6.923, 7.032], [6.941, 6.83, 0.84], [0.519, 1.977, 0.297], [1.505, 5.719, 8.512], [4.343, 8.293, 4.729], [0.724, 10.015, 8.867], [1.051, 2.324, 4.615], [3.06, 4.909, 10.662], [8.051, 10.571, 1.724], [2.706, 1.351, 9.323], [1.836, 8.078, 4.594], [8.38, 8.137, 2.832], [7.067, 1.463, 3.927], [10.228, 9.43, 4.335], [6.173, 10.904, 8.342], [9.828, 0.738, 9.209], [8.753, 2.829, 7.675], [6.754, 5.177, 2.879], [3.794, 9.508, 8.514], [4.819, 0.503, 10.531], [9.097, 4.713, 1.707], [1.646, 5.714, 1.524], [7.86, 8.921, 5.406], [8.265, 6.234, 5.554], [10.347, 4.297, 5.692], [5.245, 2.395, 8.842], [2.02, 10.749, 5.168], [4.151, 8.929, 0.714], [2.342, 3.594, 6.275], [1.503, 5.872, 6.036], [10.421, 7.611, 6.158], [5.588, 9.783, 2.737], [7.402, 0.91, 6.505], [4.946, 5.771, 5.157], [5.516, 10.526, 5.601], [7.414, 1.669, 10.022], [0.902, 1.406, 7.54], [2.629, 5.366, 3.825], [1.956, 7.64, 10.612], [10.405, 6.531, 3.565], [1.722, 10.597, 0.13], [5.982, 8.293, 7.417], [4.147, 4.64, 8.123], [4.284, 3.102, 0.96], [2.439, 2.689, 2.346], [4.345, 1.131, 4.018], [9.733, 9.629, 0.097], [8.248, 5.026, 10.197], [5.88, 4.385, 10.523], [0.314, 4.053, 2.935], [8.447, 7.938, 9.737], [5.65, 1.135, 1.646], [9.687, 5.603, 7.906], [6.835, 4.623, 7.491], [8.537, 10.026, 7.906], [4.452, 6.205, 1.52]], "Ta": [[4.345, 10.062, 3.985], [3.335, 4.79, 1.822], [2.211, 9.018, 0.882], [5.964, 4.455, 4.414], [9.212, 7.689, 4.752], [1.004, 4.254, 4.793], [3.172, 6.862, 5.083], [9.463, 6.307, 9.732], [1.011, 9.661, 3.791], [10.645, 5.79, 1.893], [7.359, 4.955, 1.044], [0.566, 2.116, 2.181], [8.277, 8.625, 1.065], [5.724, 2.339, 10.776], [4.323, 0.358, 8.622], [6.905, 9.731, 6.748], [2.036, 1.514, 6.139], [0.961, 0.848, 9.619], [8.173, 1.213, 8.342], [7.794, 1.38, 2.272], [9.873, 9.396, 9.183], [8.477, 4.554, 6.574]]}}, "structure_relaxed_by_dft": {"cubic_cell_side_angstrom": 10.88, "positions_angstrom": {"Al": [[2.61, 5.052, 7.304], [5.938, 1.327, 5.325], [5.412, 3.569, 7.471], [4.205, 2.133, 2.547], [4.423, 7.875, 8.156], [5.356, 10.293, 0.978], [1.645, 5.881, 10.273], [4.525, 5.19, 9.706], [0.268, 6.548, 7.339], [5.342, 7.58, 0.407]], "O": [[0.729, 0.368, 2.698], [0.847, 8.478, 2.117], [3.725, 1.146, 6.892], [6.483, 9.107, 0.283], [2.89, 9.807, 2.695], [7.112, 2.99, 1.265], [4.794, 6.94, 9.657], [0.001, 5.345, 10.623], [9.658, 7.118, 0.78], [7.69, 3.726, 5.023], [10.709, 7.644, 8.756], [5.378, 2.957, 5.815], [4.64, 3.728, 3.276], [9.5, 2.031, 2.462], [3.411, 6.902, 7.038], [6.937, 6.837, 0.82], [0.511, 1.997, 0.271], [1.487, 5.66, 8.487], [4.362, 8.236, 4.707], [0.746, 9.982, 8.809], [1.049, 2.319, 4.547], [3.063, 4.871, 10.624], [8.031, 10.512, 1.744], [2.71, 1.39, 9.279], [1.836, 8.052, 4.585], [8.381, 8.066, 2.815], [7.023, 1.436, 3.93], [10.173, 9.401, 4.334], [6.164, 10.821, 8.375], [9.785, 0.721, 9.158], [8.628, 2.821, 7.711], [6.734, 5.217, 2.89], [3.752, 9.481, 8.482], [4.764, 0.531, 10.509], [9.073, 4.763, 1.739], [1.677, 5.74, 1.495], [7.793, 8.878, 5.364], [8.201, 6.178, 5.5], [10.287, 4.248, 5.655], [5.322, 2.364, 8.778], [2.031, 10.7, 5.115], [4.134, 8.904, 0.686], [2.326, 3.572, 6.226], [1.483, 5.836, 6.013], [10.353, 7.589, 6.159], [5.548, 9.746, 2.717], [7.305, 0.905, 6.505], [4.906, 5.74, 5.186], [5.447, 10.466, 5.595], [7.412, 1.555, 10.117], [0.9, 1.405, 7.487], [2.624, 5.35, 3.797], [1.947, 7.608, 10.528], [10.42, 6.48, 3.624], [1.702, 10.576, 0.112], [5.945, 8.24, 7.399], [4.116, 4.589, 8.096], [4.306, 3.116, 0.979], [2.449, 2.684, 2.331], [4.323, 1.131, 4.019], [9.724, 9.613, 0.098], [8.226, 4.987, 10.167], [5.87, 4.365, 10.46], [0.334, 4.061, 2.872], [8.41, 7.933, 9.695], [5.651, 1.141, 1.645], [9.657, 5.565, 7.866], [6.771, 4.669, 7.416], [8.507, 9.991, 7.849], [4.47, 6.206, 1.51]], "Ta": [[4.298, 10.004, 3.973], [3.354, 4.776, 1.82], [2.193, 8.984, 0.85], [5.989, 4.464, 4.432], [9.154, 7.654, 4.73], [0.983, 4.255, 4.744], [3.173, 6.828, 5.085], [9.432, 6.287, 9.706], [0.995, 9.605, 3.756], [10.65, 5.836, 1.901], [7.35, 4.954, 1.06], [0.564, 2.116, 2.163], [8.252, 8.612, 1.048], [5.732, 2.343, 10.739], [4.299, 0.368, 8.597], [6.856, 9.688, 6.722], [2.037, 1.512, 6.078], [0.953, 0.868, 9.556], [8.076, 1.172, 8.353], [7.764, 1.372, 2.283], [9.847, 9.367, 9.133], [8.451, 4.518, 6.569]]}}, "run_times": ["melt and quench on the learned potential PET-MAD-S 1.6 (with VASP's single points, to correct its pressure), 6 runs (102 atoms): 3,590 to 8,979 s each on 4 vCPUs (AMD EPYC, Intel Xeon).", "r²SCAN+rVV10 relaxation in VASP, 6 runs (102 atoms): 355 to 2,613 s each on 16 vCPUs (AMD EPYC).", "r²SCAN response to a field in VASP, 4 runs (102 atoms): 1,293 to 3,980 s each on 16 vCPUs (AMD EPYC, Intel Xeon).", "r²SCAN response to a field in VASP (again, by damped steps, as the Born charges had missed their sum rule) (102 atoms): 3,971 s on 16 vCPUs (AMD EPYC).", "r²SCAN+rVV10 force constants in VASP, 4 runs (102 atoms): 529 to 843 s each on 16 vCPUs (AMD EPYC, Intel Xeon).", "r²SCAN+rVV10 elastic constants in VASP, 6 runs (102 atoms): 702 to 1,432 s each on 16 vCPUs (AMD EPYC, Intel Xeon).", "HSE06 levels in VASP, 4 runs (102 atoms): 190 to 333 s each on 16 vCPUs (AMD EPYC, Intel Xeon).", "r²SCAN optical spectrum in VASP, 4 runs (102 atoms): 507 to 961 s each on 16 vCPUs (AMD EPYC)."]}